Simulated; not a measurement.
{"formula": "La2RuCu", "space_group": "Fm-3m", "property": "Mössbauer parameters", "of": {"nucleus": "99Ru"}, "method": {"name": "r²SCAN", "program": "dft", "known_error": "In our tests its isomer shifts missed 11 measured ones by 0.06 mm/s on average, of a range of 1.9."}, "notes": ["The parameters are for atoms at rest. Velocities are for the γ ray of 89.4 keV.", "The isomer shift is against Ru metal, from the density at the nucleus by a straight line that is fitted to the measured shifts of 11 sites. Four of those are complex ions, which we calculated in salts of our own choice."], "caution": "The crystal's structure or ground state is in some doubt; see the notes after the results.", "structure": {"cell": {"a": 7.171}, "sites": [["La", "8c", 0.25, 0.25, 0.25], ["Ru", "4a", 0, 0, 0], ["Cu", "4b", 0.5, 0.5, 0.5]], "relaxed_in": "r²SCAN", "starting_structure": "a calculated one from the Materials Project"}, "values": {"sites": {"Ru": {"isomer_shift_mm_per_s": 0.13, "quadrupole_coupling_mm_per_s": 0}}}, "ground_state": {"method": "r²SCAN", "program": "dft", "energy_above_hull_meV_per_atom": 103, "magnetic_order": "none"}, "notes_on_the_results": {"notes": ["By Löwdin's projections, Ru's d orbitals hold 7.53 electrons. These counts move charge from anions to cations, so they compare only between sites with like neighbours, and to about 0.03 electron.", "The remaining notes are on the crystal's structure and ground state.", "Another structure of this formula, one from OQMD in space group P2_1/m, lies 83 meV per atom below the crystal."]}, "run_times": {"this_property": ["r²SCAN single point with electric field gradients, 2 runs (4 atoms): 25 s (16×16×16 k-mesh) and 50 s (22×22×22 k-mesh) on 4 vCPUs (Intel Xeon).", "r²SCAN single point (4 atoms, 13×13×13 k-mesh): 24 s on 4 vCPUs (Intel Xeon).", "Together these used 6.6 vCPU-minutes."]}}